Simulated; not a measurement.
{"material": "amorphous SiO₂/largely crystalline HfO₂ with an oxide layer of 50% Al and 50% Ga", "family": "dipole layers between amorphous silica and largely crystalline hafnia", "design": {"dopant": "Ga", "codopant": "Al", "share": 50}, "added_cations_1e14_per_cm2": {"Al": 3.63, "Ga": 3.63}, "method": "Learned potentials made this structure. NEP89 quenched the two films, and PET-MAD relaxed them, and then, with every mass set to 25 u, melted the middle of the stack at 5000 K, held it at 3200 K for 4.5 ps, cooled it to 1400 K in 9 ps and then to 100 K, and relaxed it. r²SCAN at 500 eV (PAW, Γ point, dipole correction) then relaxed it for up to 12 steps, towards 0.12 eV/Å. Atoms tagged 0 stayed where the potentials put them, and those tagged 2 moved as one body. The undoped stacks' and crystalline oxides' values were calculated beforehand in the DFT code, with the same PAW files. A threshold shift is the vacuum step of a blank, which is the same stack with a layer of HfO₂, less this stack's.", "check_against_measurements": "This method missed its check: for six elements, differences between mean shifts were 0.32 V off, where 0.25 was allowed and predicting no change gives 0.44. That supports a large change's direction, and not its size. The other quantities are unchecked. Measured with Al alone, in other stacks: +40 mV for each 10¹⁴/cm² (Suarez-Segovia et al., IEEE Electron Device Letters), and +0.12 V for 0.56 nm of its oxide (Zheng et al., IEEE Transactions on Electron Devices, 2022). No measured shift was compared for Ga.", "limits": "There is no silicon channel, gate metal or fixed charge, and the layer was put at the interface by hand. The potentials have no explicit long-range electrostatics. PET-MAD's energies favour large dipoles more than r²SCAN's do, so it probably exaggerates differences between layers. The slab's free faces can set its gap. The melt's height is fixed by an assumed volume for each oxide, which the added thickness mostly repeats.", "note": "This is one small glass. Its step scatters from glass to glass by 0.6 to 1.2 V, depending on the layer, so only the mean of many is a prediction. A state's shares are as the DFT code divides it among the atoms, and another division would give other shares.", "zero_of_the_shifts": "The blank only adds HfO₂ to HfO₂, which should shift nothing, yet its vacuum step lies 0.26 ± 0.05 V from that of the stack with no layer, for an unknown cause. So the zero of these shifts is unsure by about that much, and those from the blank were mostly more negative than the measured ones.", "threshold_shift_of_all_cells_V": {"mean": 0.173, "standard_error": 0.076, "cells": 128, "mean_from_the_stack_with_no_layer": 0.437}, "r2SCAN": {"vacuum_step_hafnia_less_silica_eV": -1.179, "slab_gap_eV": 4.436, "highest_filled_state_shares": {"Si": 0.0, "O": 0.95, "Hf": 0.05, "Ga": 0.0, "Al": 0.0}, "lowest_empty_state_shares": {"Si": 0.07, "O": 0.58, "Hf": 0.15, "Ga": 0.18, "Al": 0.03}, "threshold_shift_V": -0.843, "largest_force_left_eV_per_angstrom": 0.64, "dopants": {"Al": {"effective_coordination_number": 4.1, "oxygen_bond_angstrom": 1.769, "share_of_its_oxygens_on_Si": 0.47, "share_of_its_oxygens_on_Hf": 0.53}, "Ga": {"effective_coordination_number": 4.08, "oxygen_bond_angstrom": 1.876, "share_of_its_oxygens_on_Si": 0.38, "share_of_its_oxygens_on_Hf": 0.56}}, "Si_O_Si_bridges": 42, "oxygens_on_one_Si": 12, "O_O_bonds": 0}, "structure_from_the_learned_potentials": {"cell_angstrom": [10.5, 10.5, 29.0], "elements": "Si O Si O Si O Si Si O O O Si O Si O O O Si O O O O Si O Si O O O O Si O O O O O O Si Si Si Si Si O O O O O Si O O O O O O O O O Si O O O Si Si O O O Si O Si O O Si Si O O Hf Hf O O Hf O Hf O O O O Hf Hf O Hf O Hf O O Hf O O O O O Hf O Hf O O O O Hf O O O O Hf O O Hf O O Hf Hf O O Hf O Hf Hf O Hf O O O Hf O O O Hf O O O O O O Hf Hf O Ga O Ga O O O O O O O Al O Al O O Al Al Ga O Ga", "tags": "01010000111111011111110110011001001011101000011110000010000101001101001012122112212112211222111221112121111122121111221112221212122122122212122211111111111111111111", "positions_angstrom": [[3.743, 9.258, 7.501], [5.886, 1.796, 11.216], [0.996, 9.025, 6.659], [3.529, 1.181, 10.304], [5.669, 6.847, 7.667], [3.729, 0.395, 7.714], [1.188, 6.043, 6.34], [9.689, 3.949, 6.108], [6.505, 4.769, 16.12], [3.564, 6.613, 12.3], [7.39, 3.941, 12.169], [8.739, 1.29, 9.538], [1.565, 7.463, 10.578], [0.724, 3.811, 11.437], [6.398, 7.084, 9.092], [7.975, 5.858, 13.942], [6.919, 9.955, 11.764], [7.112, 5.421, 12.606], [0.244, 4.507, 10.082], [9.159, 0.192, 10.639], [5.644, 0.768, 13.717], [1.324, 2.33, 11.157], [3.985, 4.706, 6.461], [9.98, 3.562, 12.459], [2.24, 0.98, 11.194], [5.349, 4.508, 5.535], [6.988, 3.467, 7.369], [8.754, 2.672, 10.37], [2.917, 1.002, 12.686], [10.188, 5.199, 8.774], [9.614, 4.097, 7.736], [1.322, 10.154, 14.106], [8.946, 6.193, 9.059], [3.477, 3.138, 6.7], [1.723, 5.001, 12.012], [4.702, 2.614, 8.781], [6.554, 0.909, 12.409], [8.404, 9.438, 11.335], [4.616, 2.378, 10.39], [4.295, 1.884, 7.397], [8.578, 2.89, 11.964], [2.595, 9.152, 6.352], [4.532, 5.652, 7.712], [8.241, 4.316, 5.403], [0.747, 9.041, 8.27], [4.113, 3.715, 11.125], [1.959, 6.685, 11.979], [8.327, 8.453, 10.063], [9.089, 8.68, 12.578], [8.18, 1.117, 6.365], [0.695, 7.567, 5.993], [9.844, 1.242, 8.374], [0.072, 10.287, 6.171], [0.232, 5.026, 5.522], [1.593, 10.086, 10.635], [2.716, 5.594, 5.936], [6.854, 4.629, 6.218], [5.634, 1.477, 6.584], [7.288, 1.22, 8.776], [8.021, 1.602, 12.752], [9.772, 1.103, 6.723], [7.837, 5.568, 15.663], [5.046, 8.304, 7.164], [3.22, 8.6, 8.894], [7.484, 6.388, 11.377], [7.792, 6.967, 9.884], [6.85, 6.189, 6.727], [1.744, 8.798, 9.6], [0.929, 5.877, 7.951], [10.278, 2.436, 5.924], [2.746, 0.382, 14.126], [7.044, 1.832, 7.28], [7.708, 7.125, 16.03], [2.997, 3.082, 21.584], [5.422, 8.373, 18.211], [1.748, 6.574, 23.171], [5.852, 4.828, 23.594], [4.157, 8.295, 19.921], [2.674, 10.294, 19.386], [0.602, 4.825, 23.597], [1.749, 3.076, 23.17], [3.999, 1.326, 19.938], [8.247, 3.076, 21.585], [7.6, 1.06, 18.333], [1.69, 1.647, 19.023], [9.66, 8.324, 22.066], [6.999, 3.076, 23.171], [3.898, 3.495, 17.48], [3.01, 3.149, 19.388], [0.604, 8.325, 23.591], [4.411, 8.328, 22.066], [5.526, 10.078, 21.781], [4.221, 4.886, 19.846], [5.507, 4.805, 17.848], [9.158, 9.438, 17.695], [0.604, 1.327, 23.593], [8.246, 6.579, 21.584], [9.44, 1.237, 20.062], [3.989, 6.738, 17.755], [8.222, 8.13, 14.328], [3.045, 4.83, 23.543], [8.256, 6.743, 19.469], [0.274, 6.573, 21.781], [6.628, 3.629, 18.835], [1.659, 8.21, 19.046], [6.102, 9.508, 16.656], [8.412, 10.059, 19.526], [9.701, 6.676, 18.08], [0.276, 3.077, 21.78], [2.995, 10.076, 21.583], [9.862, 3.014, 18.206], [9.661, 4.824, 22.067], [1.669, 4.805, 19.251], [6.91, 8.744, 19.454], [8.194, 0.245, 16.553], [2.769, 1.266, 15.547], [8.296, 1.33, 23.542], [1.747, 10.075, 23.168], [0.339, 8.228, 17.413], [1.315, 10.306, 17.498], [1.317, 3.324, 16.691], [9.661, 1.327, 22.067], [5.853, 1.326, 23.596], [6.997, 6.577, 23.169], [8.344, 2.895, 19.428], [3.046, 8.326, 23.541], [2.779, 6.546, 19.476], [3.045, 1.328, 23.536], [9.457, 8.341, 20.021], [8.293, 4.828, 23.539], [4.411, 4.828, 22.067], [9.057, 4.872, 19.865], [8.296, 8.327, 23.543], [8.245, 10.078, 21.585], [0.089, 4.804, 17.586], [5.525, 3.077, 21.782], [2.996, 6.577, 21.584], [5.854, 8.329, 23.593], [6.486, 6.49, 18.501], [0.272, 10.076, 21.781], [6.051, 8.147, 13.849], [4.413, 1.326, 22.065], [6.999, 10.077, 23.172], [5.525, 6.579, 21.779], [0.547, 1.697, 17.425], [9.766, 1.221, 16.208], [5.712, 9.755, 14.8], [3.777, 9.752, 14.797], [3.826, 9.813, 17.82], [2.027, 8.406, 16.003], [10.033, 8.254, 15.367], [1.429, 6.24, 16.964], [9.188, 4.859, 16.149], [3.951, 6.585, 15.047], [0.971, 8.512, 14.424], [1.215, 7.325, 13.228], [2.772, 10.047, 16.425], [3.343, 3.775, 14.234], [5.567, 5.473, 13.072], [4.763, 6.982, 13.624], [2.912, 6.862, 16.309], [2.934, 3.159, 15.842], [7.743, 9.978, 14.761], [3.865, 4.52, 12.706]]}, "structure_after_r2SCAN": {"cell_angstrom": [10.5, 10.5, 29.0], "elements": "Si O Si O Si O Si Si O O O Si O Si O O O Si O O O O Si O Si O O O O Si O O O O O O Si Si Si Si Si O O O O O Si O O O O O O O O O Si O O O Si Si O O O Si O Si O O Si Si O O Hf Hf O O Hf O Hf O O O O Hf Hf O Hf O Hf O O Hf O O O O O Hf O Hf O O O O Hf O O O O Hf O O Hf O O Hf Hf O O Hf O Hf Hf O Hf O O O Hf O O O Hf O O O O O O Hf Hf O Ga O Ga O O O O O O O Al O Al O O Al Al Ga O Ga", "tags": "01010000111111011111110110011001001011101000011110000010000101001101001012122112212112211222111221112121111122121111221112221212122122122212122211111111111111111111", "positions_angstrom": [[3.743, 9.258, 7.501], [6.007, 1.79, 11.104], [0.996, 9.025, 6.659], [3.638, 1.052, 10.37], [5.669, 6.847, 7.667], [3.729, 0.395, 7.714], [1.188, 6.043, 6.34], [9.689, 3.949, 6.108], [6.001, 5.04, 16.011], [3.398, 6.852, 12.164], [7.446, 3.963, 12.373], [8.729, 1.332, 9.536], [1.433, 7.444, 10.462], [0.744, 3.766, 11.36], [6.398, 7.084, 9.092], [7.594, 6.046, 13.947], [6.918, 9.909, 11.81], [6.905, 5.428, 12.595], [0.142, 4.601, 10.15], [9.141, 0.214, 10.629], [5.424, 0.855, 13.517], [1.349, 2.384, 10.767], [3.985, 4.706, 6.461], [10.079, 3.395, 12.439], [2.206, 1.019, 11.051], [5.349, 4.508, 5.535], [6.988, 3.467, 7.369], [8.695, 2.701, 10.398], [2.571, 1.207, 12.612], [10.188, 5.199, 8.774], [9.614, 4.097, 7.736], [0.87, 10.188, 13.729], [8.946, 6.193, 9.059], [3.477, 3.138, 6.7], [1.779, 4.952, 11.94], [4.702, 2.614, 8.781], [6.524, 0.906, 12.371], [8.397, 9.468, 11.318], [4.658, 2.315, 10.38], [4.295, 1.884, 7.397], [8.579, 2.882, 12.015], [2.595, 9.152, 6.352], [4.532, 5.652, 7.712], [8.241, 4.316, 5.403], [0.747, 9.041, 8.27], [4.127, 3.624, 11.132], [1.831, 6.699, 11.881], [8.349, 8.405, 10.135], [9.088, 8.789, 12.631], [8.18, 1.117, 6.365], [0.695, 7.567, 5.993], [9.844, 1.242, 8.374], [0.072, 10.287, 6.171], [0.232, 5.026, 5.522], [1.575, 10.094, 10.566], [2.716, 5.594, 5.936], [6.854, 4.629, 6.218], [5.634, 1.477, 6.584], [7.288, 1.22, 8.776], [7.996, 1.569, 12.752], [9.772, 1.103, 6.723], [7.388, 5.771, 15.653], [5.046, 8.304, 7.164], [3.22, 8.6, 8.894], [7.385, 6.325, 11.348], [7.781, 6.936, 9.89], [6.85, 6.189, 6.727], [1.733, 8.789, 9.567], [0.929, 5.877, 7.951], [10.278, 2.436, 5.924], [2.204, 0.518, 13.985], [7.044, 1.832, 7.28], [7.281, 7.353, 15.999], [2.41, 3.381, 21.386], [4.891, 8.646, 18.068], [1.161, 6.873, 22.972], [5.264, 5.128, 23.396], [3.62, 8.582, 19.734], [2.116, 10.543, 19.215], [0.014, 5.124, 23.399], [1.161, 3.375, 22.972], [3.459, 1.624, 19.771], [7.659, 3.375, 21.387], [7.069, 1.365, 18.122], [1.154, 1.919, 18.837], [9.073, 8.623, 21.868], [6.411, 3.376, 22.973], [3.396, 3.718, 17.335], [2.473, 3.389, 19.23], [0.016, 8.624, 23.393], [3.823, 8.627, 21.868], [4.938, 10.377, 21.583], [3.671, 5.182, 19.636], [4.944, 5.106, 17.734], [8.674, 9.754, 17.471], [0.016, 1.626, 23.395], [7.658, 6.878, 21.386], [8.875, 1.517, 19.876], [3.542, 7.001, 17.574], [7.724, 8.27, 14.312], [2.457, 5.129, 23.344], [7.75, 7.059, 19.263], [-0.313, 6.872, 21.583], [6.078, 3.922, 18.691], [1.139, 8.539, 18.936], [5.611, 9.728, 16.49], [7.879, 10.342, 19.318], [9.246, 7.003, 17.923], [-0.311, 3.376, 21.582], [2.407, 10.375, 21.385], [9.353, 3.244, 18.049], [9.074, 5.124, 21.869], [1.108, 5.044, 19.203], [6.402, 9.013, 19.272], [7.702, 0.567, 16.365], [2.054, 1.414, 15.388], [7.708, 1.629, 23.344], [1.16, 10.374, 22.97], [-0.08, 8.527, 17.171], [0.791, 10.564, 17.351], [0.829, 3.627, 16.562], [9.074, 1.626, 21.869], [5.265, 1.626, 23.398], [6.409, 6.876, 22.971], [7.798, 3.167, 19.233], [2.458, 8.626, 23.343], [2.212, 6.822, 19.225], [2.458, 1.627, 23.338], [8.918, 8.658, 19.832], [7.705, 5.127, 23.341], [3.823, 5.127, 21.869], [8.583, 5.158, 19.606], [7.709, 8.626, 23.344], [7.658, 10.377, 21.387], [-0.409, 5.099, 17.634], [4.937, 3.376, 21.584], [2.408, 6.876, 21.386], [5.266, 8.628, 23.395], [5.98, 6.761, 18.348], [-0.315, 10.375, 21.583], [5.6, 8.248, 13.828], [3.826, 1.626, 21.867], [6.412, 10.376, 22.974], [4.937, 6.878, 21.581], [0.042, 1.975, 17.216], [9.272, 1.527, 15.97], [5.215, 9.916, 14.673], [3.325, 10.025, 14.674], [3.353, 10.16, 17.701], [1.645, 8.645, 16.005], [9.649, 8.339, 15.147], [1.054, 6.501, 17.041], [8.711, 5.058, 16.144], [3.424, 6.551, 14.891], [0.072, 8.661, 13.654], [0.886, 7.26, 13.038], [2.284, 10.258, 16.312], [3.16, 3.69, 14.172], [5.316, 5.478, 12.971], [4.423, 6.983, 13.586], [2.437, 7.094, 16.137], [2.431, 3.322, 15.74], [7.359, 10.125, 14.644], [3.711, 4.405, 12.67]]}, "run_times": ["melt and quench of 2 cells with the learned potential PET-MAD, 64 runs (164 atoms): 2,013 to 5,082 s each on 4 vCPUs (AMD EPYC, Intel Xeon).", "r²SCAN relaxation, 128 runs (164 atoms): 107 to 628 s each on 16 vCPUs (AMD EPYC, Intel Xeon).", "HSE06 single point, 4 runs (164 atoms): 346 to 918 s each on 16 vCPUs (AMD EPYC, Intel Xeon)."]}